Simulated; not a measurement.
{"formula": "ZnO", "space_group": "P6_3mc", "property": "the optical frequencies, with the atoms that move in each", "method": {"name": "lattice dynamics at Γ, starting from the crystal as relaxed in BEEF-vdW", "program": "VASP 6.6.1", "run_in": "BEEF-vdW", "as_run": ["VASP calculated the vibrations at Γ from displacements in BEEF-vdW, for the relaxed crystal."], "in_general": "The harmonic frequencies at the zone centre of the primitive cell are calculated in the ground state's own method and magnetic order, for a metal or an insulator. They leave out the longitudinal shift, anharmonicity and the rest of the zone, so they can't show that a crystal is stable. Against 15 or more crystals' measurements, r²SCAN's and HSE06's highest frequency was typically 2 or 3% off, more if soft. Our DFT code gives the force constants, or VASP the forces on displaced atoms, from which our own scripts take them. The scripts impose the crystal's symmetry and the acoustic sum rule, and find the modes."}, "notes": ["VASP calculated the vibrations at Γ from displacements in BEEF-vdW, for the relaxed crystal."], "structure": {"cell": {"a": 3.294, "c": 5.329}, "sites": [["Zn", "2b", "1/3", "2/3", 0], ["O", "2b", "1/3", "2/3", 0.3785]], "relaxed_in": "BEEF-vdW", "starting_structure": "a measured one from the Crystallography Open Database"}, "values": {"lowest_optical_vibration_at_Γ_in_cm⁻¹": 92, "highest_vibration_at_Γ_without_the_longitudinal_shift_in_cm⁻¹": 506}, "notes_on_the_results": {"notes": ["Optical vibrations at Γ in cm⁻¹, each with the element that has the largest share of its kinetic energy: 92 (×2, 87% Zn), 247 (99% Zn), 339 (80% O), 359 (×2, 80% O), 389 (×2, 87% O), 506 (99% O). In a polar crystal these are the transverse frequencies.", "Each element's frequency in cm⁻¹, if one of its atoms moved in every primitive cell, all in step, with the other atoms held, as a root mean square over sites and directions: Zn 178 and O 370. That leaves out the forces between an atom and its own copies, the nearest 3.3 Å away, so an atom that moved alone could be far faster. The root mean square of all the frequencies at Γ, with the three acoustic ones as zero, is 290 cm⁻¹."]}, "run_times": {"this_calculation": ["VASP, BEEF-vdW forces in one displaced cell for Γ phonons, 4 runs (4 atoms, 600 k-points): 39 to 53 s each on 16 vCPUs (AMD EPYC), summing to 3.0 min."]}}